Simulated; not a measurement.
{"formula": "Na2LiGaP2", "space_group": "Cmce", "property": "orbital make-up of the electronic states", "method": {"name": "r²SCAN, with Löwdin's projections of the states", "program": "our DFT code", "known_error": "In our tests on 61 crystals, our DFT code and VASP agreed within 0.05 eV on a centre and 1 point on a share nine times in ten, but another choice of orbitals often changes a share by 10 to 60% of itself, and typically moves a centre by 0.1 eV, or by 0.3 for an early metal's d and 0.7 for a metal's p."}, "notes": ["Our DFT code projects the states on free atoms' orbitals, made orthogonal by Löwdin's method, and our own script averages over energy, so counts and shares are approximate.", "A shell's centre is the mean energy of the middle 80% of its filled states, over all its element's atoms, and its marks are the means around their 10% and 90% points. Its count includes its share of the bonds, so a formally empty shell has one too.", "Energies are from the valence-band top, and states are counted down to −17 eV. A shell may have gaps between its marks, so its centre is a mean and needn't be a level. Weight in a distant band can pull a mark far out, and the centre too.", "The shares of the highest filled and the lowest empty state are means over any states that are degenerate with them. Those within 0.3 eV can differ, since a flatter band nearby can outweigh that state.", "The remaining notes are on the crystal's structure and ground state.", "The gap in r²SCAN is typically 20 to 30% too narrow, by our tests."], "caution": "Some of these results are doubtful; see the notes after them.", "structure": {"cell": {"a": 11.641, "b": 13.576, "c": 5.727}, "sites": [["Na", "8e", 0.25, 0.1792, 0.25], ["Na", "8f", 0, 0.177, 0.7174], ["Li", "8d", 0.381, 0, 0], ["Ga", "8d", 0.132, 0, 0], ["P", "8e", 0.25, 0.3959, 0.25], ["P", "8f", 0, 0.1041, 0.2145]], "relaxed_in": "r²SCAN", "starting_structure": "a calculated one from the Open Quantum Materials Database"}, "values": {"filled_shells": {"Ga 4s": {"electrons_per_atom": 1.0, "centre_eV": -7.12, "lower_mark_eV": -11.3, "upper_mark_eV": -4.2}, "Ga 4p": {"electrons_per_atom": 2.0, "centre_eV": null, "lower_mark_eV": null, "upper_mark_eV": -1.6}, "P 3p": {"electrons_per_atom": 4.3, "centre_eV": -1.94, "lower_mark_eV": -4.6, "upper_mark_eV": -0.5}}, "shares_within_0.3_eV_of_the_valence_band_top_percent": {"P 3p": 95, "Ga 4p": 2, "the rest": 3}, "shares_within_0.3_eV_of_the_conduction_band_bottom_percent": {"Ga 4s": 25, "P 3p": 23, "Ga 4p": 13, "the rest": 40}, "shares_of_the_highest_filled_state_percent": {"P 3p": 98, "the rest": 2}, "shares_of_the_lowest_empty_state_percent": {"Ga 4s": 18, "P 3p": 16, "Ga 4p": 14, "the rest": 51}}, "ground_state": {"method": "r²SCAN", "program": "our DFT code", "energy_above_hull_meV_per_atom": 0, "magnetic_order": "none"}, "notes_on_the_results": {"notes": ["Part of Ga 4p lies far down, among the s bands, which pull its lower mark down to −9.9 eV, and can pull its centre too, which comes out at −4.83 eV, so neither is given as a value.", "The rest of the states lies in shells that aren't named, such as most elements' outer s, or in no orbital, as between the atoms. At the conduction-band bottom it is so large that the named shells are a poor description. Most metals' empty p shells aren't projected on, so their neighbours' counts and shares take in part of that weight."]}, "run_times": {"this_property": ["Our DFT code, r²SCAN single point with density of states (24 atoms, 45 k-points, 490-point k-mesh for the density of states): 36 s on 16 vCPUs (Intel Xeon)."]}}